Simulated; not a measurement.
{"formula": "BaPt2GaGe", "space_group": "I4mm", "property": "orbital make-up of the electronic states", "method": {"name": "r²SCAN, with Löwdin's projections of the states", "program": "our DFT code", "known_error": "In our tests on 61 crystals, our DFT code and VASP agreed within 0.05 eV on a centre and 1 point on a share nine times in ten, but another choice of orbitals often changes a share by 10 to 60% of itself, and typically moves a centre by 0.1 eV, or by 0.3 for an early metal's d and 0.7 for a metal's p."}, "notes": ["Our DFT code projects the states on free atoms' orbitals, made orthogonal by Löwdin's method, and our own script averages over energy, so counts and shares are approximate.", "A shell's centre is the mean energy of the middle 80% of its filled states, over all its element's atoms, and its marks are the means around their 10% and 90% points. Its count includes its share of the bonds, so a formally empty shell has one too.", "Energies are from the Fermi level, and states are counted down to −12 eV, or −17 for Ba 5p, Ga 4s, Ga 4p, Ge 4s and Ge 4p. A shell may have gaps between its marks, so its centre is a mean and needn't be a level. Weight in a distant band can pull a mark far out, and the centre too.", "Densities of states are of both spins, and are converged to about 5%, except beside narrow peaks and in dips. Those at the Fermi level are averaged over about 0.1 eV, so beside a steep edge they take in its tail.", "The rest of the states lies in shells that aren't named, such as most elements' outer s, or in no orbital, as between the atoms. Most metals' empty p shells aren't projected on, so their neighbours' counts and shares take in part of that weight.", "The empty d shell of Ba is projected on for the shares, and not for the counts.", "The d shell of Ba is wide enough to take in part of the neighbours' states, so its weight at the Fermi level can be too high.", "These states are calculated without spin–orbit coupling, which would split Ba 5p and Pt 5d."], "structure": {"cell": {"a": 4.463, "c": 11.088}, "sites": [["Ba", "2a", 0, 0, 0], ["Pt", "4b", 0, 0.5, 0.2471], ["Ga", "2a", 0, 0, 0.3522], ["Ge", "2a", 0, 0, 0.6446]], "relaxed_in": "r²SCAN", "starting_structure": "a calculated one from the Alexandria database"}, "values": {"filled_shells": {"Ba 5p": {"electrons_per_atom": 6.0, "centre_eV": -13.65, "lower_mark_eV": -13.9, "upper_mark_eV": -12.8}, "Pt 5d": {"electrons_per_atom": 9.1, "centre_eV": -3.55, "lower_mark_eV": -5.4, "upper_mark_eV": -1.8}, "Ga 4s": {"electrons_per_atom": 1.4, "centre_eV": -6.53, "lower_mark_eV": -8.2, "upper_mark_eV": -1.2}, "Ga 4p": {"electrons_per_atom": 2.3, "centre_eV": -3.23, "lower_mark_eV": -7.6, "upper_mark_eV": -0.6}, "Ge 4s": {"electrons_per_atom": 1.6, "centre_eV": -8.89, "lower_mark_eV": -10.3, "upper_mark_eV": -2.4}, "Ge 4p": {"electrons_per_atom": 3.0, "centre_eV": -3.49, "lower_mark_eV": -6.3, "upper_mark_eV": -0.6}}, "states_at_the_fermi_level_per_eV_per_atom": 0.46, "mean_states_per_eV_per_atom_in_ranges_from_the_fermi_level": {"−1.5 to 0 eV": 0.43, "−0.3 to 0 eV": 0.44, "0 to 0.3 eV": 0.47, "0 to 1.5 eV": 0.47}, "shares_at_the_fermi_level_percent": {"Pt 5d": 31, "Ge 4p": 20, "Ga 4p": 19, "Ba 5d": 13, "Ga 4s": 3, "Ge 4s": 3, "the rest": 11}, "states_at_the_fermi_level_per_eV_per_atom_of_its_element": {"Ba 5d": 0.3, "Pt 5d": 0.36, "Ga 4s": 0.073, "Ga 4p": 0.45, "Ge 4s": 0.062, "Ge 4p": 0.47}}, "ground_state": {"method": "r²SCAN", "program": "our DFT code", "energy_above_hull_meV_per_atom": 89, "magnetic_order": "none"}, "notes_on_the_results": {"notes": ["Within 1.5 eV of the Fermi level the density of states, per eV and atom and averaged over about 0.1 eV, is highest (0.67) at −0.65 eV. It stays above half of that from −1.13 to +1.28 eV. Within 1.5 eV of the Fermi level it is lowest (0.16) at the lower end of that range."]}, "run_times": {"this_property": ["Our DFT code, r²SCAN single point with density of states, 2 runs (5 atoms, 9×9×9 k-mesh, 16×16×16 k-mesh for the density of states): 45 to 67 s each on 4 vCPUs.", "Of these, the runs added for the analysis of the shells (methods run: r²SCAN) used 4.5 vCPU-minutes.", "Of these, the runs added for the analysis of the Fermi level (methods run: r²SCAN) used 3.0 vCPU-minutes.", "A calculation may also rest on runs that weren't added for it."]}}